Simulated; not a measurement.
{"formula": "SbPO4", "space_group": "P2_1/m", "property": "phonon spectrum", "method": {"name": "harmonic phonons by finite displacements in r²SCAN+rVV10", "program": "Our DFT code for the forces and phonopy 4.13 for the interpolation, with our own scripts for the force constants and sums", "known_error": "In our tests of r²SCAN, 11 of 136 crystals with a measured structure had an imaginary mode, and in 7 crystals whose lowest mode was at 20i to 73i cm⁻¹, VASP's lay within 9 cm⁻¹ of it."}, "notes": ["The force constants are from frozen waves at 12 distinct wavevectors, on a superlattice that is at least 13 Å across.", "The LO–TO splitting is from Born charges and ε∞ found by perturbation theory in our DFT code with r²SCAN.", "The optical frequencies at Γ are without the shift of the longitudinal modes.", "The zone's boundary is listed only where a wave doubles the cell.", "The dispersion's lines are in the reciprocal axes of the conventional cell, and run from Γ up to the wave that doubles the primitive cell. A point with * is interpolated, which is least sure for the lowest branches, and can make a real mode imaginary. At ζ = 0 the longitudinal modes have their shift for that direction.", "A negative frequency is an imaginary one.", "Wavevectors q are in the reciprocal axes of the conventional cell.", "The values leave out spin–orbit coupling.", "The remaining notes are on the crystal's structure and ground state.", "The gap in r²SCAN+rVV10 is typically 20 to 30% too narrow, by our tests."], "caution": "Some of these results are doubtful; see the notes after them.", "values": {"has_imaginary_modes": true, "most_imaginary_frequency_cm-1": -43, "most_imaginary_at": "q = (1/2, 0, 1/2)", "highest_frequency_cm-1": 1193, "optical_frequencies_at_gamma_cm-1": [60, 97, 110, 120, 128, 149, 153, 199, 202, 215, 222, 242, 244, 326, 348, 356, 373, 464, 475, 491, 539, 575, 576, 615, 621, 944, 949, 971, 975, 1023, 1041, 1060, 1106], "highest_longitudinal_frequency_at_gamma_cm-1": 1193, "frequencies_at_zone_boundary_cm-1": {"q = (1/2, 0, 1/2)": [-43, 25, 65, 82, 96, 110, 112, 159, 173, 175, 202, 220, 227, 228, 228, 238, 342, 353, 355, 379, 444, 464, 499, 528, 590, 591, 636, 645, 969, 970, 988, 994, 1026, 1036, 1069, 1105], "q = (1/2, 0, 0)": [18, 38, 70, 85, 86, 118, 133, 138, 163, 163, 200, 208, 236, 253, 256, 262, 333, 362, 368, 374, 443, 461, 501, 528, 564, 580, 636, 638, 968, 976, 1002, 1004, 1026, 1036, 1070, 1126], "q = (0, 0, 1/2)": [35, 55, 59, 84, 84, 103, 107, 163, 170, 181, 203, 216, 218, 222, 243, 257, 330, 375, 384, 389, 441, 470, 494, 533, 563, 571, 640, 652, 945, 950, 988, 990, 1030, 1033, 1057, 1185], "q = (0, 1/2, 0)": [55, 55, 71, 71, 117, 117, 127, 127, 163, 163, 226, 226, 231, 231, 289, 289, 342, 342, 365, 365, 470, 470, 524, 524, 575, 575, 619, 619, 946, 946, 975, 975, 1039, 1039, 1151, 1151], "q = (1/2, 1/2, 0)": [72, 72, 88, 88, 109, 109, 162, 162, 167, 167, 214, 214, 234, 234, 289, 289, 356, 356, 373, 373, 454, 454, 512, 512, 570, 570, 636, 636, 972, 972, 987, 987, 1038, 1038, 1121, 1121], "q = (0, 1/2, 1/2)": [77, 77, 88, 88, 116, 116, 135, 135, 182, 182, 212, 212, 237, 237, 270, 270, 349, 349, 395, 395, 447, 447, 522, 522, 565, 565, 645, 645, 948, 948, 990, 990, 1036, 1036, 1135, 1135], "q = (1/2, 1/2, 1/2)": [85, 85, 95, 95, 113, 113, 144, 144, 164, 164, 205, 205, 236, 236, 275, 275, 353, 353, 367, 367, 456, 456, 512, 512, 590, 590, 640, 640, 971, 971, 978, 978, 1041, 1041, 1105, 1105]}, "dispersion_cm-1": {"(ζ, 0, 0)": {"ζ = 0": [0, 0, 0, 60, 97, 110, 120, 128, 149, 153, 199, 205, 215, 242, 244, 290, 326, 349, 356, 373, 473, 475, 491, 539, 576, 582, 615, 638, 944, 971, 975, 1023, 1041, 1048, 1060, 1134], "ζ = 1/4*": [21, 35, 50, 70, 90, 120, 133, 138, 148, 152, 201, 203, 236, 239, 249, 277, 329, 358, 364, 373, 456, 468, 495, 535, 568, 583, 624, 639, 958, 972, 982, 1024, 1029, 1039, 1066, 1130], "ζ = 1/2": [18, 38, 70, 85, 86, 118, 133, 138, 163, 163, 200, 208, 236, 253, 256, 262, 333, 362, 368, 374, 443, 461, 501, 528, 564, 580, 636, 638, 968, 976, 1002, 1004, 1026, 1036, 1070, 1126]}, "(0, ζ, 0)": {"ζ = 0": [0, 0, 0, 60, 97, 110, 120, 149, 153, 193, 202, 215, 222, 242, 244, 318, 344, 348, 356, 373, 464, 475, 497, 539, 575, 576, 615, 621, 944, 949, 971, 975, 1041, 1060, 1106, 1173], "ζ = 1/4*": [21, 33, 73, 89, 91, 114, 118, 137, 154, 178, 212, 223, 225, 241, 261, 313, 338, 348, 359, 370, 466, 474, 505, 537, 575, 576, 616, 621, 945, 948, 972, 975, 1036, 1053, 1122, 1169], "ζ = 1/2": [55, 55, 71, 71, 117, 117, 127, 127, 163, 163, 226, 226, 231, 231, 289, 289, 342, 342, 365, 365, 470, 470, 524, 524, 575, 575, 619, 619, 946, 946, 975, 975, 1039, 1039, 1151, 1151]}, "(0, 0, ζ)": {"ζ = 0": [0, 0, 0, 60, 97, 110, 120, 128, 149, 153, 199, 215, 219, 242, 244, 244, 326, 356, 373, 386, 465, 475, 491, 539, 576, 576, 615, 656, 944, 950, 971, 990, 1023, 1041, 1060, 1192], "ζ = 1/8*": [-8, 15, 29, 60, 96, 106, 123, 127, 152, 157, 198, 216, 221, 239, 245, 247, 327, 360, 373, 385, 462, 474, 491, 539, 572, 575, 619, 656, 942, 953, 974, 990, 1023, 1040, 1060, 1191], "ζ = 1/4*": [25, 29, 56, 57, 95, 97, 115, 142, 162, 165, 196, 219, 223, 232, 244, 251, 328, 371, 374, 384, 454, 473, 493, 536, 567, 572, 628, 655, 940, 955, 980, 990, 1025, 1038, 1059, 1188], "ζ = 1/2": [35, 55, 59, 84, 84, 103, 107, 163, 170, 181, 203, 216, 218, 222, 243, 257, 330, 375, 384, 389, 441, 470, 494, 533, 563, 571, 640, 652, 945, 950, 988, 990, 1030, 1033, 1057, 1185]}}, "density_of_states": {"bin_width_cm-1": 100, "percent_of_modes": [12, 17, 16, 11, 7, 10, 6, 0, 0, 11, 8, 4], "percent_imaginary": 0.2}, "mean_frequency_cm-1": null, "zero_point_energy_meV_per_atom": null, "vibrational_entropy_J_per_K_mol_atoms": null, "isochoric_heat_capacity_J_per_K_mol_atoms": null}, "measured": ["Measured: highest zone-centre phonon 1053 cm⁻¹ (monoclinic layered, powder, 300 K, Raman scattering)."], "structure": {"cell": {"a": 4.728, "b": 6.761, "c": 5.069, "beta": 94.91}, "sites": [["Sb", "2e", 0.2044, 0.25, 0.1733], ["P", "2e", 0.7227, 0.25, 0.6083], ["O", "2e", 0.3948, 0.25, 0.5523], ["O", "2e", 0.8277, 0.25, 0.3251], ["O", "4f", 0.1758, 0.5698, 0.2301]], "relaxed_in": "r²SCAN+rVV10", "starting_structure": "a calculated one from the Materials Project"}, "ground_state": {"method": "r²SCAN+rVV10", "program": "our DFT code", "energy_above_hull_meV_per_atom": 0, "magnetic_order": "none"}, "notes_on_the_results": {"notes": ["There are imaginary modes at 2 of the 12 wavevectors that were calculated. The lowest calculated mode is 43i cm⁻¹ at q = (1/2, 0, 1/2). It has 94% of its kinetic energy on O. O moves furthest. So the crystal would distort at 0 K, unless zero-point motion prevents it. Heat can make such a structure stable, which harmonic phonons can't show.", "The sums over the modes don't count as values, since they need every mode to be real. With every imaginary mode, which is 0.2% of all, taken as a real one of the same size, the sums over the zone give a mean frequency of 459 cm⁻¹, a zero-point energy of 85.4 meV per atom, and at 298 K an entropy of 19.4 and a heat capacity of 16.8 J/(K·mol of atoms). The lowest gap in the spectrum runs from 318 to 326 cm⁻¹."]}, "run_times": {"this_property": ["Our DFT code, r²SCAN+rVV10 single point, 23 runs (12 atoms, 64 k-points): 10 to 20 s each on 4 vCPUs (AMD EPYC), summing to 4.8 min.", "Our DFT code, r²SCAN+rVV10 single point, 69 runs (24 atoms, 32 k-points): 8 to 15 s each on 16 vCPUs (AMD EPYC), summing to 12 min.", "Our DFT code, r²SCAN+rVV10 single point, 40 runs (48 atoms, 16 k-points): 9 to 23 s each on 16 vCPUs (AMD EPYC), summing to 9.8 min.", "Our DFT code, r²SCAN DFPT permittivity and Born charges with their ground state (12 atoms, 60 k-points, further k-points of its own for the field's response): 14 s on 16 vCPUs (AMD EPYC).", "phonopy, phonon spectrum and thermal properties from given force constants (12 atoms): 4 s on 4 vCPUs (AMD EPYC).", "phonopy, phonon density of states from given force constants (12 atoms): 3 s on 4 vCPUs (AMD EPYC).", "phonopy, phonon dispersion from given force constants (12 atoms): 2 s on 4 vCPUs (AMD EPYC).", "Together these used 6.1 vCPU-hours."]}}